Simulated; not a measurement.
{"formula": "C15H9F5N2O3", "space_group": "P-1", "property": "spin–orbit splittings at the band edges", "method": {"name": "r²SCAN with spin–orbit coupling", "program": "dft", "known_error": "In our tests on 11 semiconductors with no atom heavier than tellurium, r²SCAN's split-off energies were typically 5% under the measured ones (in Carrier and Wei, arXiv:cond-mat/0403409), while its gaps are usually too narrow, and its spin splittings have had only one test against measurement (Sakano et al., arXiv:1205.3005)."}, "notes": ["The bands, and so the gap, were made self-consistent with spin–orbit coupling, with no atom moved.", "The crystal has an inversion, which with time reversal keeps every level twofold, so no band's spins are split.", "Coordinates of k are in the reciprocal axes of the conventional cell.", "The remaining notes are on the crystal's structure and ground state.", "In a crystal of molecules, the gap in r²SCAN+rVV10 was typically 35 to 45% narrower than by G₀W₀ in our tests."], "structure": {"cell": {"a": 4.634, "b": 12.943, "c": 12.829, "alpha": 63.2, "beta": 85.23, "gamma": 84.36}, "sites": [["C", "2i", 0.0293, -0.0049, 0.2385], ["C", "2i", 0.023, 0.4138, 0.6834], ["C", "2i", 0.057, 0.2665, 0.6174], ["C", "2i", 0.0746, 0.2068, 0.1135], ["C", "2i", 0.1467, 0.7921, 0.2924], ["C", "2i", 0.1441, 0.1075, 0.2156], ["C", "2i", 0.1458, 0.3701, 0.6079], ["C", "2i", 0.1683, 0.223, 0.5305], ["C", "2i", 0.1906, 0.6407, 0.232], ["C", "2i", 0.192, 0.3114, 0.0832], ["C", "2i", 0.2765, 0.7462, 0.2181], ["C", "2i", 0.3284, 0.1192, 0.2893], ["C", "2i", 0.3837, 0.3192, 0.1566], ["C", "2i", 0.4498, 0.2227, 0.2608], ["C", "2i", 0.4942, 0.8114, 0.1235], ["H", "2i", -0.013, 0.2094, 0.4897], ["H", "2i", 0.2814, 0.6024, 0.1758], ["H", "2i", 0.304, 0.2857, 0.4627], ["H", "2i", 0.3069, 0.4171, 0.5414], ["H", "2i", 0.2967, 0.1405, 0.5706], ["H", "2i", 0.3232, 0.1684, 0.8419], ["H", "2i", 0.3956, 0.8937, 0.0594], ["H", "2i", 0.4393, 0.9188, 0.2629], ["H", "2i", 0.4223, 0.2395, 0.9219], ["O", "2i", -0.0052, 0.5651, 0.7331], ["O", "2i", 0.2254, 0.0092, 0.7785], ["O", "2i", 0.3302, 0.5634, 0.6058], ["N", "2i", 0.1225, 0.5216, 0.6735], ["N", "2i", 0.2246, 0.9023, 0.2742], ["F", "2i", 0.0977, 0.7976, 0.9625], ["F", "2i", 0.1285, 0.4026, 0.9824], ["F", "2i", 0.3935, 0.0297, 0.3914], ["F", "2i", 0.3668, 0.7708, 0.6685], ["F", "2i", 0.5048, 0.4175, 0.1269]], "relaxed_in": "r²SCAN+rVV10", "starting_structure": "a measured one from the Crystallography Open Database"}, "values": {"r²SCAN_gap_without_the_coupling_eV": 2.71, "r²SCAN_gap_with_the_coupling_eV": 2.71, "valence_top_at": "zone-boundary point k = (0.5, 0, 0.5)", "conduction_bottom_at": "near k = (0.25, 0, 0.5)", "valence_spin_splitting_meV": 0, "valence_spin_splitting_coefficient_α_eV_Å": 0, "conduction_spin_splitting_meV": 0, "conduction_spin_splitting_coefficient_α_eV_Å": 0}, "ground_state": {"method": "r²SCAN+rVV10", "program": "dft", "energy_above_hull_meV_per_atom": 400, "magnetic_order": "none"}, "notes_on_the_results": {"notes": ["Without the coupling, neither edge is a threefold level that lies clear of the other bands, so no split-off energy is given.", "The remaining notes are on the crystal's structure and ground state.", "Its volume ends 7% smaller than in the measured structure from which it began. The calculation leaves out thermal and zero-point expansion."]}, "run_times": {"this_property": ["r²SCAN single point, 2 runs (68 atoms): 17 s (16 k-points) and 49 s (72 k-points) on 16 vCPUs (Intel Xeon).", "r²SCAN single point with band energies, 3 runs (68 atoms, 16 k-points): from 22 s (bands at 15 k-points) to 88 s (bands at 96 k-points) on 16 vCPUs (Intel Xeon), summing to 2.3 min.", "r²SCAN+SOC single point with band energies (68 atoms, 16 k-points, with a search for the band edges over many further k-points): 58 s on 16 vCPUs (Intel Xeon).", "Together these used 70 vCPU-minutes."]}}